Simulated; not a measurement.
{"formula": "CaSc2TiO6", "space_group": "R3", "property": "large polarons", "method": {"name": "r²SCAN, by Fröhlich's model and Feynman's solution of it, from the band masses, the Born charges and the vibrations at Γ", "program": "dft", "known_error": "In our tests on six simple semiconductors and halides, the electrons' coupling lay within 20% of the value that follows from measurements in five (listed by Devreese, arXiv:cond-mat/0004497) and was half of it in CuCl (whose measured phonon we took from memory), and holes, edges of d or f bands and compounds of Pb, Bi or Po weren't tested."}, "notes": ["Masses are in electron masses, at the polar phonons' energy from each band edge, and α is the Fröhlich coupling. The model leaves out short-range forces, which can trap a carrier whatever its α.", "Here k is in the reciprocal vectors of the cell that is given.", "The remaining notes are on the crystal's structure and ground state.", "In a wide-gap oxide of Ti, V, Nb, Ta, Mo or W, the gap in r²SCAN is typically 0 to 15% below the measured edge of absorption, by our tests."], "structure": {"cell": {"a": 5.356, "c": 14.302}, "sites": [["Ca", "3a", 0, 0, 0], ["Sc", "3a", 0, 0, 0.2195], ["Sc", "3a", 0, 0, 0.7236], ["Ti", "3a", 0, 0, 0.5177], ["O", "9b", 0.0182, 0.3345, 0.1246], ["O", "9b", 0.0786, 0.7088, 0.2828]], "relaxed_in": "r²SCAN", "starting_structure": "a calculated one from the Alexandria database"}, "values": {"electron_frohlich_coupling": 6.99, "electron_polaron_binding_meV": null, "electron_polaron_mass_m_e": null, "hole_frohlich_coupling": 3.92, "hole_polaron_binding_meV": 348, "hole_polaron_mass_m_e": null, "mean_longitudinal_polar_phonon_meV": 84}, "ground_state": {"method": "r²SCAN", "program": "dft", "energy_above_hull_meV_per_atom": 74, "magnetic_order": "none"}, "notes_on_the_results": {"notes": ["ε∞ is 4.49 and ε₀ is 21.0, and 1/ε∞ − 1/ε₀, as a mean over directions, is 0.175. The longitudinal polar modes that screen most lie between 77 and 91 meV.", "Electrons, at a point near k = (0.21, 0.42, 0.1): the conductivity mass is 13, and α uses ⟨√m⟩² = 9.7. Summed over the polar modes, α is 6.99, and with a mean phonon of 84 meV the length √(ħ/2mω) is 2.2 Å. The polaron is bound by 679 meV, and its mass is 220. With the band's anisotropy, the coupling adds to the polaron's mass, to first order, as α = 7.71 would in a round band. By direction and band, the masses run from about 4.1 to 32 or more, so one mass stands for them only roughly. The polaron's binding and mass count as no value, since so strongly coupled a carrier may well trap itself and hop, which a large polaron's model doesn't describe. Many carriers would lie further from the edge than the band was followed, so the conductivity mass and the polaron's mass are rough. At the zone-boundary point k = (0.5, 0, 0.5) the conduction bands are within 0.04 eV of this edge, so these carriers' values are rough.", "Holes, at the zone-boundary point k = (0.5, 0, 0.5): the conductivity mass is 3.2, and α uses ⟨√m⟩² = 3.0. Summed over the polar modes, α is 3.92, and with a mean phonon of 84 meV the length √(ħ/2mω) is 3.9 Å. The polaron is bound by 348 meV, and its mass is 10. With the band's anisotropy, the coupling adds to the polaron's mass, to first order, as α = 4.94 would in a round band. By direction and band, the masses run from about 1.3 to 11 or more, so one mass stands for them only roughly. So heavy a carrier, with so short a length, may really be a small polaron, which this model doesn't describe. Many carriers would lie further from the edge than the band was followed, so the conductivity mass and the polaron's mass are rough. The band is no ellipsoid, and by a rough estimate its warping could change the polaron's mass by over a fifth. So the polaron's mass counts as no value. Another valley at a point near k = (0, 0, 1.5), 0.14 eV further from the gap, is left out.", "Each band within 0.12 eV of an edge is calculated out to 0.4 Å⁻¹ from it, and interpolated smoothly between the calculated directions. The conductivity mass is from the carriers' mean squared speed in those bands, by Boltzmann's weights. Their kT is set to two fifths of the phonons' energy, so that a parabolic band's current would be carried at that energy.", "For the coupling and the range of masses, a band is taken as a parabola in each direction, which understates α and the polaron's mass where it flattens further out. Where it doesn't reach the phonons' energy, the parabola is fitted where it comes nearest to that, and is rough. In the coupling, a split-off band counts by its Boltzmann factor at 300 K, or is left out if it's over 0.04 eV away and flat in some direction. A polaron's mass is the conductivity mass times the factor that Feynman's whole solution gives for the ellipsoid that best fits its band."]}, "run_times": {"this_property": ["r²SCAN DFPT Γ-point phonons, permittivity and Born charges with their ground state (10 atoms, 98 k-points, further k-points of its own for the field's response): 20 s on 16 vCPUs (AMD EPYC).", "r²SCAN single point with band energies, 2 runs (10 atoms, 98 k-points): 9 s (bands at 189 k-points) and 17 s (bands at 393 k-points) on 16 vCPUs (Intel Xeon).", "r²SCAN single point with band energies, 7 runs (10 atoms, 98 k-points): from 7 s (bands at 1 k-point) to 11 s (bands at 10 k-points) on 4 vCPUs (Intel Xeon), summing to 62 s.", "r²SCAN single point with band energies, 8 runs (10 atoms, 98 k-points): from 6 s (bands at 7 k-points) to 34 s (bands at 190 k-points) on 4 vCPUs (Intel Xeon), summing to 2.1 min.", "Together these used 25 vCPU-minutes."]}}